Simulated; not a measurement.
{"material": "amorphous Zr₇₂Al₂₈ oxide", "family": "amorphous high-κ oxides", "design": {"base": "Zr", "second": "Al", "second_percent": 28, "third": null, "third_percent": 0, "fourth": null, "fourth_percent": 0, "nitrogen": 0}, "nominal_atomic_percent": {"Al": 9.79, "O": 65.03, "Zr": 25.17}, "method": "One cell of this glass, which learned potentials quenched from the melt and DFT then relaxed. One cell's values scatter about the glass's. Springs kept the hot anions from pairing. So fast a quench leaves more disorder than a real glass has, and the composition may really crystallise or unmix. VASP then calculated the cells in r²SCAN+rVV10 at one k-point, without spin. A cell counts as relaxed if no force is over 0.15 eV/Å. A learned potential proposes how the ions follow a strain or a field, and directions in which it slides are pinned. That can leave one cell's modulus a fifth too high. The moduli are Voigt's averages, an upper bound. Neighbours are counted within 1.32 times the cation's usual distance to its three nearest anions, and their means are over the cations. The mean bond length averages each kind of bond's median. The formation energy is from the elements' crystals and molecules, whose runs had their own cutoff and k-meshes, with no correction. The electrons' responses are plain r²SCAN's. The spectrum is of independent electrons on a finer mesh, with the empty bands raised by HSE06's shift. Tauc's line is fitted where α is 30,000 to 200,000 per cm, and no gap is given where it ends well below the cells' lowest transitions. The index is at 633 nm, from ε∞ in a finite field, with that spectrum's dispersion.", "check_against_measurements": {"summary": "Against measurements on dense films and bulk glasses of oxides and oxynitrides, this method's mean error, and its root-mean-square error in a change, were: density 1% low and 5% (45 cases); Young's modulus 18% low and 21% (29 cases); index 1% high and 3% (34 cases); dielectric constant κ 3% low and 37% (76 cases); Tauc gap 13% low and 23% (31 cases, and 1 with no value). Over amorphous materials of all sorts, they were 1% high and 2% for 50 bond lengths, and 1% high and 13% for 53 coordination numbers. No formation energy or thermal conductivity was compared.", "properties": {"density": {"bar": "met", "least_change_taken_as_resolved": "12%"}, "Young's modulus": {"bar": "missed, with an error in a change of 21% (23% among films), against a bar of 11% and 64% for predicting no change", "least_change_taken_as_resolved": "26%"}, "refractive index": {"bar": "missed, with an error in a change of 4.1% among films, against a bar of 3.5% and 19% for predicting no change", "least_change_taken_as_resolved": "7%"}, "dielectric constant κ": {"bar": "missed, with an error in a change of 37% (45% among films), against a bar of 15% and 90% for predicting no change", "least_change_taken_as_resolved": "57%"}, "Tauc gap": {"bar": "missed, with an error in a change of 23%, against a bar of 9% and 39% for predicting no change", "least_change_taken_as_resolved": "26%"}, "mean bond length": {"bar": "missed, with an error in a change of 2.7% among films, against a bar of 2% and 22% for predicting no change", "least_change_taken_as_resolved": "4%"}, "mean coordination number": {"bar": "missed, with an error in a change of 13% (15% among films), against a bar of 10% and 69% for predicting no change", "least_change_taken_as_resolved": "17%"}}}, "known_limit": "In the comparison with measurements, five of nine films with much La or Zr had a calculated κ of 1.6 to 1.8 times the measured one, though two of LaLuO₃ had a third too little. So a rise in κ that comes from adding either may not be real.", "atoms_in_the_cell": {"Al": 10, "O": 65, "Zr": 25}, "density_g_per_cm3": 4.823, "youngs_modulus_gpa": 137.866, "mean_coordination": 5.829, "mean_bond_length_angstrom": 2.058, "formation_energy_ev_per_atom": -3.524, "static_dielectric_constant": 19.704, "refractive_index": 2.053, "tauc_gap_ev": 5.306, "bulk_modulus_gpa": 107.478, "shear_modulus_gpa": 53.594, "electronic_dielectric_constant": 4.086, "hse06_gap_between_levels_at_gamma_ev": 5.193, "failures": [], "structure_from_the_learned_potential": {"cubic_cell_side_angstrom": 10.75, "positions_angstrom": {"Al": [[2.402, 0.572, 3.899], [6.403, 10.735, 7.863], [4.666, 10.533, 5.797], [7.572, 9.22, 5.459], [8.053, 6.709, 4.309], [9.989, 6.854, 6.275], [5.224, 5.33, 8.786], [5.952, 4.482, 5.885], [8.921, 3.784, 5.672], [5.156, 3.02, 10.565]], "O": [[6.385, 10.404, 6.081], [1.25, 4.217, 5.092], [1.014, 7.01, 6.358], [8.747, 6.798, 2.715], [9.992, 10.552, 2.757], [7.681, 9.374, 8.236], [9.215, 5.532, 5.36], [4.352, 4.608, 3.274], [4.118, 9.501, 1.151], [6.465, 9.007, 0.467], [0.017, 4.641, 2.601], [6.744, 7.925, 6.475], [0.836, 1.008, 4.565], [8.81, 10.338, 10.532], [4.156, 8.887, 5.621], [0.013, 5.827, 0.297], [2.072, 6.983, 2.555], [6.558, 2.371, 3.786], [0.37, 2.261, 1.624], [9.006, 8.058, 5.36], [2.302, 9.697, 3.222], [0.061, 9.32, 9.195], [2.05, 2.832, 7.284], [6.818, 8.279, 4.06], [3.334, 6.35, 5.552], [4.543, 2.402, 1.429], [8.252, 7.277, 10.276], [8.566, 10.594, 4.83], [1.316, 7.194, 9.061], [1.711, 9.469, 5.736], [1.131, 3.469, 10.284], [0.329, 8.028, 3.937], [5.532, 3.486, 8.506], [9.349, 2.766, 4.27], [9.606, 3.034, 7.106], [6.728, 2.256, 10.35], [6.72, 10.719, 2.357], [5.503, 7.17, 9.274], [5.225, 4.829, 10.706], [5.571, 5.791, 7.033], [4.513, 3.432, 5.83], [5.651, 10.561, 9.48], [5.817, 6.796, 1.653], [4.024, 0.791, 4.528], [8.154, 4.506, 1.232], [7.715, 1.173, 8.11], [9.323, 3.603, 9.619], [2.714, 4.545, 0.991], [3.102, 9.254, 8.676], [4.28, 7.627, 3.408], [7.175, 5.262, 9.051], [10.587, 1.203, 9.401], [6.592, 5.674, 4.654], [1.711, 0.185, 0.785], [9.401, 7.017, 7.932], [0.188, 8.392, 0.992], [3.41, 5.083, 8.483], [2.517, 2.166, 2.998], [4.609, 0.692, 7.315], [10.372, 10.022, 6.834], [8.68, 1.648, 1.387], [0.808, 4.934, 8.167], [7.346, 3.648, 6.451], [3.616, 2.34, 9.823], [3.153, 7.251, 0.218]], "Zr": [[0.594, 2.985, 3.734], [5.243, 7.171, 5.336], [4.613, 8.844, 9.988], [2.444, 2.355, 0.816], [7.082, 5.858, 0.397], [4.643, 2.691, 3.509], [0.322, 2.93, 8.427], [2.136, 5.062, 6.64], [1.424, 8.818, 7.735], [9.366, 10.614, 8.435], [5.78, 8.79, 2.302], [2.182, 8.903, 1.365], [1.982, 5.451, 9.954], [7.045, 0.31, 0.325], [10.535, 9.883, 4.718], [8.128, 1.219, 3.342], [3.903, 5.971, 1.917], [7.688, 3.188, 8.522], [2.366, 7.932, 4.554], [3.959, 2.496, 7.71], [10.222, 7.52, 9.925], [7.369, 7.277, 8.247], [9.943, 3.79, 0.793], [10.669, 6.688, 2.369], [10.373, 0.352, 0.913]]}}, "structure_relaxed_by_dft": {"cubic_cell_side_angstrom": 10.732, "positions_angstrom": {"Al": [[2.396, 0.561, 3.892], [6.382, 10.729, 7.84], [4.635, 10.485, 5.797], [7.558, 9.188, 5.471], [8.034, 6.693, 4.3], [9.98, 6.852, 6.263], [5.203, 5.333, 8.752], [5.944, 4.442, 5.836], [8.922, 3.766, 5.662], [5.144, 3.023, 10.533]], "O": [[6.352, 10.352, 6.074], [1.218, 4.224, 5.099], [1.02, 7.014, 6.353], [8.73, 6.757, 2.7], [9.944, 10.529, 2.765], [7.678, 9.374, 8.181], [9.203, 5.52, 5.368], [4.363, 4.592, 3.271], [4.119, 9.523, 1.154], [6.455, 8.992, 0.473], [0.017, 4.61, 2.564], [6.751, 7.86, 6.463], [0.829, 1.002, 4.548], [8.776, 10.299, 10.504], [4.135, 8.835, 5.638], [0.014, 5.845, 0.299], [2.073, 6.962, 2.545], [6.57, 2.378, 3.8], [0.385, 2.211, 1.634], [9.004, 8.048, 5.341], [2.28, 9.683, 3.208], [0.076, 9.348, 9.208], [2.044, 2.856, 7.28], [6.817, 8.251, 4.062], [3.312, 6.309, 5.5], [4.545, 2.385, 1.412], [8.237, 7.269, 10.273], [8.539, 10.581, 4.859], [1.319, 7.217, 9.058], [1.711, 9.479, 5.716], [1.116, 3.473, 10.292], [0.323, 7.994, 3.937], [5.508, 3.489, 8.493], [9.346, 2.758, 4.257], [9.605, 2.984, 7.079], [6.724, 2.267, 10.324], [6.712, 10.712, 2.369], [5.481, 7.17, 9.214], [5.227, 4.838, 10.685], [5.502, 5.73, 6.976], [4.525, 3.366, 5.786], [5.661, 10.551, 9.463], [5.822, 6.783, 1.671], [4.024, 0.753, 4.512], [8.118, 4.459, 1.255], [7.689, 1.188, 8.075], [9.305, 3.652, 9.586], [2.734, 4.541, 0.976], [3.107, 9.274, 8.669], [4.275, 7.628, 3.395], [7.155, 5.275, 9.018], [10.529, 1.236, 9.435], [6.584, 5.643, 4.623], [1.72, 0.167, 0.752], [9.409, 7.045, 7.922], [0.171, 8.418, 1.015], [3.389, 5.095, 8.479], [2.528, 2.156, 3.005], [4.586, 0.674, 7.307], [10.367, 10.002, 6.84], [8.684, 1.648, 1.365], [0.777, 4.95, 8.175], [7.345, 3.648, 6.44], [3.605, 2.342, 9.793], [3.171, 7.269, 0.221]], "Zr": [[0.611, 2.978, 3.723], [5.227, 7.126, 5.329], [4.607, 8.832, 9.976], [2.444, 2.344, 0.805], [7.081, 5.841, 0.422], [4.65, 2.668, 3.51], [0.318, 2.945, 8.428], [2.115, 5.084, 6.639], [1.429, 8.833, 7.729], [9.341, 10.625, 8.418], [5.772, 8.787, 2.315], [2.191, 8.895, 1.346], [1.959, 5.458, 9.952], [7.026, 0.324, 0.328], [10.509, 9.862, 4.71], [8.137, 1.206, 3.345], [3.91, 5.956, 1.919], [7.671, 3.2, 8.506], [2.367, 7.917, 4.54], [3.948, 2.487, 7.68], [10.204, 7.541, 9.922], [7.382, 7.274, 8.254], [9.894, 3.72, 0.803], [10.656, 6.669, 2.363], [10.363, 0.304, 0.897]]}}, "run_times": ["melt and quench on the learned potential PET-MAD-S 1.6 (with VASP's single points, to correct its pressure), 6 runs (100 to 103 atoms): 6,011 to 6,488 s each on 4 vCPUs (AMD EPYC).", "r²SCAN+rVV10 relaxation in VASP, 6 runs (100 to 103 atoms): 205 to 713 s each on 16 vCPUs (AMD EPYC, Intel Xeon).", "r²SCAN response to a field in VASP, 4 runs (100 to 103 atoms): 906 to 3,509 s each on 16 vCPUs (AMD EPYC, Intel Xeon).", "r²SCAN+rVV10 force constants in VASP, 4 runs (100 to 103 atoms): 603 to 879 s each on 16 vCPUs (AMD EPYC, Intel Xeon).", "r²SCAN+rVV10 elastic constants in VASP, 6 runs (100 to 103 atoms): 735 to 1,080 s each on 16 vCPUs (AMD EPYC, Intel Xeon).", "HSE06 levels in VASP, 4 runs (100 to 103 atoms): 211 to 281 s each on 16 vCPUs (AMD EPYC, Intel Xeon).", "r²SCAN optical spectrum in VASP, 4 runs (100 to 103 atoms): 717 to 1,150 s each on 16 vCPUs (AMD EPYC)."]}